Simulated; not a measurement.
{"material": "amorphous SiO₂/largely crystalline HfO₂ with an oxide layer of 75% Yb and 25% Mg", "family": "dipole layers between amorphous silica and largely crystalline hafnia", "design": {"dopant": "Mg", "codopant": "Yb", "share": 75}, "added_cations_1e14_per_cm2": {"Mg": 1.81, "Yb": 5.44}, "method": "Learned potentials made this structure. NEP89 quenched the two films, and PET-MAD relaxed them, and then, with every mass set to 25 u, melted the middle of the stack at 5000 K, held it at 3200 K for 4.5 ps, cooled it to 1400 K in 9 ps and then to 100 K, and relaxed it. r²SCAN in VASP at 420 eV (PAW, Γ point, dipole correction) then relaxed it for up to 12 steps, towards 0.12 eV/Å. Atoms tagged 0 stayed where the potentials put them, and those tagged 2 moved as one body. A threshold shift is the vacuum step of a blank, which is the same stack with a layer of HfO₂, less this stack's. The learned potential is poor for open 4f shells, so it melted Lu in place of Yb, and only the DFT relaxation tells the two apart. There Yb is trivalent, with its 4f electrons held in the core, so their levels are left out of the gap. Our DFT code has no PAW file of Eu, Gd or Yb with 4f in the core, so VASP calculated these cells. The undoped ones are our DFT code's.", "check_against_measurements": "This method missed its check: for six elements, differences between mean shifts were 0.32 V off, where 0.25 was allowed and predicting no change gives 0.44. That supports a large change's direction, and not its size. The other quantities are unchecked. No measured shift was compared for Yb.", "limits": "There is no silicon channel, gate metal or fixed charge, and the layer was put at the interface by hand. The potentials have no explicit long-range electrostatics. PET-MAD's energies favour large dipoles more than r²SCAN's do, so it probably exaggerates differences between layers. The slab's free faces can set its gap. The melt's height is fixed by an assumed volume for each oxide, which the added thickness mostly repeats.", "note": "This is one small glass. Its step scatters from glass to glass by 0.6 to 1.2 V, depending on the layer, so only the mean of many is a prediction. A state's shares are of its weight inside VASP's PAW spheres, and another division would give other shares.", "zero_of_the_shifts": "The blank only adds HfO₂ to HfO₂, which should shift nothing, yet its vacuum step lies 0.26 ± 0.05 V from that of the stack with no layer, for an unknown cause. So the zero of these shifts is unsure by about that much, and those from the blank were mostly more negative than the measured ones.", "threshold_shift_of_all_cells_V": {"mean": -0.277, "standard_error": 0.067, "cells": 126, "mean_from_the_stack_with_no_layer": -0.003}, "r2SCAN": {"vacuum_step_hafnia_less_silica_eV": -0.379, "slab_gap_eV": 4.48, "highest_filled_state_shares": {"Si": 0.0, "O": 0.94, "Hf": 0.05, "Yb": 0.01, "Mg": 0.0}, "lowest_empty_state_shares": {"Si": 0.2, "O": 0.36, "Hf": 0.36, "Yb": 0.07, "Mg": 0.0}, "threshold_shift_V": -0.869, "largest_force_left_eV_per_angstrom": 0.15, "dopants": {"Mg": {"effective_coordination_number": 4.34, "oxygen_bond_angstrom": 2.033, "share_of_its_oxygens_on_Si": 0.44, "share_of_its_oxygens_on_Hf": 0.56}, "Yb": {"effective_coordination_number": 5.41, "oxygen_bond_angstrom": 2.2, "share_of_its_oxygens_on_Si": 0.38, "share_of_its_oxygens_on_Hf": 0.58}}, "Si_O_Si_bridges": 42, "oxygens_on_one_Si": 11, "O_O_bonds": 0}, "structure_from_the_learned_potentials": {"cell_angstrom": [10.5, 10.5, 29.0], "elements": "Si O O O O O O Si O Si O O Si O Si Si O O O O O O O Si O Si Si Si O Si O O Si O Si O O O Si Si O O O O O O Si Si O O O O O O Si Si O O O O O Si Si O O O O Si O Si O Si Hf O O Hf O O Hf Hf Hf O O Hf O O Hf O O O O O O Hf Hf O O Hf O O O O O O O O Hf O O Hf O O Hf Hf O O Hf O O O O O O Hf O Hf O O O Hf O O O Hf Hf Hf Hf O O O O O Hf Hf O O Yb O O Yb O Mg O Yb O O Mg O Yb Yb O Yb O", "tags": "1110101010101110100110010101011000111110100101100001110011010011010000012111122211122211212122121112111211122212212212112221211112122121212122221111111111111111111", "positions_angstrom": [[8.142, 5.285, 11.927], [3.209, 9.206, 11.28], [2.285, 7.804, 13.997], [4.388, 4.452, 6.194], [1.845, 6.923, 11.445], [7.135, 4.186, 6.127], [1.769, 2.274, 18.012], [8.097, 5.47, 6.502], [7.407, 1.664, 12.552], [2.338, 1.19, 5.938], [6.616, 1.462, 9.897], [5.652, 2.505, 7.571], [5.504, 7.514, 9.767], [6.843, 6.633, 9.968], [0.197, 4.419, 13.159], [0.326, 8.301, 8.563], [8.411, 9.458, 11.937], [5.387, 7.601, 8.172], [7.51, 8.94, 7.105], [4.906, 0.649, 11.569], [4.768, 6.116, 14.457], [2.685, 3.723, 7.906], [7.8, 0.941, 7.696], [0.992, 2.357, 11.389], [9.202, 10.196, 5.55], [6.324, 1.708, 11.455], [0.176, 9.542, 5.881], [1.243, 7.373, 12.879], [9.549, 5.746, 5.801], [3.91, 1.961, 11.129], [8.858, 6.727, 11.713], [5.148, 8.707, 5.91], [6.307, 1.23, 8.343], [0.181, 9.492, 7.495], [2.702, 7.876, 10.468], [6.695, 5.276, 12.572], [9.787, 8.324, 9.825], [4.021, 6.975, 10.148], [7.336, 5.266, 9.23], [5.132, 10.328, 6.166], [9.104, 4.447, 12.952], [1.743, 5.409, 5.966], [5.978, 4.854, 8.408], [2.565, 1.969, 12.006], [0.517, 6.892, 7.773], [3.598, 1.952, 9.568], [6.158, 9.478, 16.455], [0.481, 6.482, 6.199], [0.49, 7.967, 5.413], [2.345, 2.781, 5.481], [3.814, 0.568, 5.621], [5.716, 8.831, 10.706], [1.825, 8.437, 9.244], [0.836, 3.923, 11.754], [2.765, 4.144, 6.336], [6.256, 7.944, 6.841], [8.002, 4.471, 10.48], [4.913, 9.249, 13.372], [8.501, 5.274, 8.078], [5.177, 2.946, 11.537], [6.557, 0.323, 5.503], [7.849, 10.387, 6.434], [4.716, 9.445, 11.847], [0.099, 8.446, 12.516], [1.267, 0.123, 5.309], [1.099, 2.323, 9.761], [5.297, 0.058, 7.792], [2.272, 2.344, 8.651], [1.971, 1.234, 7.522], [5.749, 4.013, 7.017], [7.004, 6.656, 6.222], [9.329, 8.267, 11.436], [9.975, 2.24, 23.256], [7.138, 4.08, 19.976], [4.628, 3.895, 19.719], [0.513, 5.714, 19.581], [9.589, 9.029, 17.811], [3.577, 3.989, 23.683], [2.135, 7.488, 22.161], [4.726, 5.737, 23.249], [3.126, 3.891, 18.176], [4.557, 9.727, 16.525], [1.831, 5.705, 18.014], [9.973, 5.739, 23.265], [5.975, 5.738, 21.664], [6.017, 0.487, 23.63], [0.494, 2.18, 19.571], [1.893, 4.003, 19.972], [8.826, 7.49, 23.691], [4.451, 5.561, 17.915], [8.829, 0.496, 23.691], [9.866, 0.533, 19.321], [8.826, 3.988, 23.686], [4.724, 9.235, 23.255], [0.516, 9.325, 19.472], [0.725, 9.233, 21.679], [2.808, 3.931, 16.108], [8.433, 4.044, 18.391], [7.014, 5.865, 17.953], [0.768, 3.991, 23.629], [7.154, 7.501, 20.029], [2.239, 0.993, 15.703], [9.532, 5.765, 18.023], [3.253, 9.236, 21.867], [6.269, 4.405, 15.644], [9.692, 2.594, 17.684], [3.0, 7.368, 18.229], [8.504, 2.241, 21.867], [0.769, 0.489, 23.629], [7.39, 7.49, 22.158], [9.826, 3.959, 19.838], [3.577, 7.487, 23.682], [9.976, 9.239, 23.266], [5.718, 5.685, 19.566], [8.503, 9.242, 21.88], [3.249, 5.738, 21.866], [5.58, 6.201, 16.279], [0.732, 2.238, 21.674], [7.123, 2.414, 17.91], [7.054, 0.521, 20.055], [0.723, 5.742, 21.677], [3.256, 2.236, 21.873], [6.018, 3.994, 23.63], [5.748, 2.152, 19.43], [3.578, 0.486, 23.686], [5.835, 9.366, 19.667], [1.792, 0.49, 20.035], [6.414, 7.998, 15.822], [6.921, 9.195, 17.947], [7.391, 0.491, 22.163], [1.894, 7.391, 20.025], [8.502, 5.741, 21.876], [6.017, 7.484, 23.625], [8.489, 7.5, 18.443], [7.388, 3.991, 22.157], [5.403, 4.336, 13.725], [4.724, 2.238, 23.262], [9.56, 0.855, 15.412], [5.978, 2.244, 21.679], [4.495, 2.34, 17.665], [0.767, 7.49, 23.639], [5.978, 9.234, 21.672], [2.139, 3.987, 22.157], [2.14, 0.487, 22.158], [0.723, 5.933, 13.554], [9.891, 7.516, 19.855], [2.668, 5.696, 14.874], [4.669, 7.647, 19.352], [6.882, 0.345, 16.007], [9.021, 0.494, 13.265], [4.608, 0.369, 19.317], [3.88, 8.609, 14.857], [3.411, 4.323, 13.406], [0.542, 2.21, 16.054], [3.59, 7.216, 16.29], [1.994, 9.122, 18.041], [5.968, 2.344, 16.189], [0.717, 3.48, 14.356], [3.038, 2.456, 14.404], [8.617, 0.54, 17.411], [0.0, 1.381, 12.114], [3.112, 0.51, 17.646], [5.083, 2.417, 14.418]]}, "structure_after_r2SCAN": {"cell_angstrom": [10.5, 10.5, 29.0], "elements": "Si O O O O O O Si O Si O O Si O Si Si O O O O O O O Si O Si Si Si O Si O O Si O Si O O O Si Si O O O O O O Si Si O O O O O O Si Si O O O O O Si Si O O O O Si O Si O Si Hf O O Hf O O Hf Hf Hf O O Hf O O Hf O O O O O O Hf Hf O O Hf O O O O O O O O Hf O O Hf O O Hf Hf O O Hf O O O O O O Hf O Hf O O O Hf O O O Hf Hf Hf Hf O O O O O Hf Hf O O Yb O O Yb O Mg O Yb O O Mg O Yb Yb O Yb O", "tags": "1110101010101110100110010101011000111110100101100001110011010011010000012111122211122211212122121112111211122212212212112221211112122121212122221111111111111111111", "positions_angstrom": [[8.04, 5.275, 11.913], [3.155, 9.194, 11.274], [2.171, 7.788, 13.927], [4.388, 4.452, 6.194], [1.747, 6.927, 11.382], [7.135, 4.186, 6.127], [1.597, 2.252, 17.898], [8.097, 5.47, 6.502], [7.363, 1.643, 12.536], [2.338, 1.19, 5.938], [6.588, 1.448, 9.899], [5.652, 2.505, 7.571], [5.468, 7.504, 9.769], [6.81, 6.624, 9.964], [0.084, 4.388, 13.095], [0.326, 8.301, 8.563], [8.298, 9.436, 11.834], [5.387, 7.601, 8.172], [7.51, 8.94, 7.105], [4.847, 0.641, 11.562], [4.633, 6.082, 14.382], [2.685, 3.723, 7.906], [7.8, 0.941, 7.696], [0.905, 2.336, 11.329], [9.202, 10.196, 5.55], [6.268, 1.7, 11.451], [0.176, 9.542, 5.881], [1.128, 7.351, 12.82], [9.549, 5.746, 5.801], [3.849, 1.953, 11.128], [8.777, 6.702, 11.673], [5.148, 8.707, 5.91], [6.307, 1.23, 8.343], [0.181, 9.492, 7.495], [2.662, 7.868, 10.451], [6.581, 5.276, 12.524], [9.757, 8.298, 9.792], [3.978, 6.963, 10.129], [7.329, 5.264, 9.228], [5.132, 10.328, 6.166], [8.986, 4.443, 12.949], [1.743, 5.409, 5.966], [5.978, 4.854, 8.408], [2.474, 1.959, 11.957], [0.517, 6.892, 7.773], [3.579, 1.934, 9.559], [6.004, 9.457, 16.342], [0.481, 6.482, 6.199], [0.49, 7.967, 5.413], [2.345, 2.781, 5.481], [3.814, 0.568, 5.621], [5.656, 8.819, 10.712], [1.822, 8.461, 9.218], [0.697, 3.9, 11.676], [2.765, 4.144, 6.336], [6.256, 7.944, 6.841], [7.948, 4.44, 10.475], [4.822, 9.234, 13.376], [8.501, 5.274, 8.078], [5.122, 2.938, 11.518], [6.557, 0.323, 5.503], [7.849, 10.387, 6.434], [4.658, 9.439, 11.848], [-0.021, 8.429, 12.482], [1.267, 0.123, 5.309], [1.056, 2.323, 9.707], [5.297, 0.058, 7.792], [2.272, 2.344, 8.651], [1.971, 1.234, 7.522], [5.749, 4.013, 7.017], [7.004, 6.656, 6.222], [9.234, 8.241, 11.377], [9.777, 2.21, 23.104], [6.97, 4.067, 19.844], [4.462, 3.858, 19.6], [0.344, 5.675, 19.44], [9.421, 8.997, 17.692], [3.379, 3.958, 23.531], [1.936, 7.457, 22.009], [4.527, 5.707, 23.097], [2.97, 3.858, 18.069], [4.403, 9.704, 16.462], [1.678, 5.672, 17.892], [9.775, 5.709, 23.113], [5.777, 5.708, 21.512], [5.819, 0.456, 23.478], [0.312, 2.151, 19.439], [1.714, 3.975, 19.836], [8.627, 7.46, 23.54], [4.292, 5.515, 17.806], [8.63, 0.466, 23.539], [9.707, 0.499, 19.188], [8.628, 3.958, 23.534], [4.526, 9.204, 23.103], [0.345, 9.286, 19.332], [0.526, 9.202, 21.528], [2.666, 3.896, 16.014], [8.267, 4.006, 18.277], [6.854, 5.852, 17.83], [0.57, 3.96, 23.477], [6.991, 7.476, 19.891], [2.078, 0.957, 15.604], [9.366, 5.725, 17.911], [3.054, 9.206, 21.715], [6.135, 4.38, 15.551], [9.505, 2.555, 17.568], [2.835, 7.331, 18.126], [8.306, 2.21, 21.715], [0.57, 0.459, 23.478], [7.192, 7.459, 22.006], [9.656, 3.922, 19.71], [3.378, 7.457, 23.53], [9.777, 9.208, 23.115], [5.557, 5.64, 19.438], [8.305, 9.211, 21.728], [3.051, 5.707, 21.714], [5.439, 6.18, 16.197], [0.533, 2.208, 21.522], [6.946, 2.384, 17.814], [6.872, 0.486, 19.916], [0.525, 5.712, 21.526], [3.057, 2.206, 21.721], [5.82, 3.964, 23.478], [5.566, 2.107, 19.309], [3.379, 0.455, 23.534], [5.672, 9.33, 19.526], [1.618, 0.455, 19.878], [6.253, 7.968, 15.722], [6.778, 9.186, 17.823], [7.193, 0.46, 22.011], [1.717, 7.354, 19.889], [8.304, 5.71, 21.725], [5.818, 7.454, 23.474], [8.334, 7.463, 18.326], [7.19, 3.96, 22.006], [5.274, 4.323, 13.657], [4.525, 2.207, 23.11], [9.419, 0.798, 15.333], [5.779, 2.214, 21.527], [4.316, 2.298, 17.562], [0.569, 7.459, 23.487], [5.78, 9.203, 21.521], [1.941, 3.957, 22.005], [1.942, 0.456, 22.007], [0.626, 5.897, 13.478], [9.731, 7.481, 19.716], [2.545, 5.679, 14.807], [4.513, 7.613, 19.216], [6.719, 0.327, 15.885], [8.958, 0.421, 13.214], [4.448, 0.325, 19.189], [3.714, 8.61, 14.823], [3.28, 4.295, 13.336], [0.385, 2.17, 15.97], [3.454, 7.187, 16.208], [1.827, 9.071, 17.921], [5.813, 2.307, 16.092], [0.602, 3.413, 14.257], [2.903, 2.438, 14.343], [8.443, 0.502, 17.316], [-0.085, 1.339, 12.033], [2.92, 0.475, 17.57], [4.948, 2.393, 14.318]]}, "run_times": ["melt and quench of 2 cells with the learned potential PET-MAD, 64 runs (163 atoms): 2,110 to 5,695 s each on 4 vCPUs (AMD EPYC, Intel Xeon).", "r²SCAN relaxation in VASP, 128 runs (163 atoms): 940 to 15,876 s each on 16 vCPUs (AMD EPYC, Intel Xeon).", "HSE06 single point in VASP, 4 runs (163 atoms): 1,570 to 2,206 s each on 16 vCPUs (AMD EPYC)."]}